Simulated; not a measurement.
{"formula": "Hf2Se3S3", "space_group": "Pm", "property": "electronic permittivity and Born charges", "method": {"name": "HSE06 perturbation theory, with the ions held, on the structure from r²SCAN+rVV10", "program": "dft", "known_error": "In our tests of HSE06 on 19 crystals without moments, the electronic permittivity was typically 2% from the measured one, and at worst 35% too low."}, "notes": ["Those differ slightly, which adds to the error of any difference between the runs, and can by itself fail a check.", "The indices and the reflectance, at normal incidence, hold well below the gap and above the vibrations, and the polarisability is by Clausius and Mossotti's relation. A single permittivity is a mean over directions, and the single index and the reflectance follow from the mean electronic permittivity. The principal indices are listed lowest first, and the birefringence is their spread.", "Tensors have x along a and y in the plane of a and b, and a Born tensor is that of the atom at its site's listed position, with a row for each direction of the field. An element's sites are numbered in the structure's order.", "The structure's stability wasn't tested in HSE06.", "The values leave out spin–orbit coupling."], "caution": "Some of these results are doubtful; see the notes after them.", "values": {"electronic_permittivity": 7.18, "refractive_index": 2.68, "principal_refractive_indices": [2.293, 2.831, 2.877], "birefringence": 0.584, "reflectance_below_the_gap": 0.208, "electronic_polarisability_Å3_per_formula_unit": 28.8, "electronic_permittivity_tensor": [[8.0, 0, 0.15], [0, 8.27, 0], [0.15, 0, 5.27]], "born_charges_e": [{"site": "Hf1", "mean": 3.53, "tensor": [[2.9, 0, 0.1], [0, 5.59, 0], [0.04, 0, 2.09]]}, {"site": "Hf2", "mean": 3.39, "tensor": [[2.84, 0, 0], [0, 5.4, 0], [0.03, 0, 1.92]]}, {"site": "Se1", "mean": -0.51, "tensor": [[0.41, 0, -0.15], [0, -1.59, 0], [-0.55, 0, -0.35]]}, {"site": "Se2", "mean": -1.76, "tensor": [[-2.15, 0, -0.03], [0, -2.17, 0], [0, 0, -0.97]]}, {"site": "Se3", "mean": -1.75, "tensor": [[-2.09, 0, -0.01], [0, -2.17, 0], [-0.02, 0, -0.99]]}, {"site": "S1", "mean": -1.08, "tensor": [[-1.12, 0, 0.14], [0, -1.61, 0], [0.53, 0, -0.51]]}, {"site": "S2", "mean": -0.93, "tensor": [[-0.48, 0, -0.23], [0, -1.72, 0], [-0.62, 0, -0.59]]}, {"site": "S3", "mean": -0.88, "tensor": [[-0.31, 0, 0.18], [0, -1.74, 0], [0.6, 0, -0.59]]}]}, "structure": {"cell": {"a": 5.304, "b": 3.669, "c": 9.308, "beta": 97.9}, "sites": [["Hf", "1a", 0, 0, 0], ["Hf", "1b", 0.425, 0.5, 0.6785], ["Se", "1a", 0.1709, 0, 0.4957], ["Se", "1a", 0.4748, 0, 0.8953], ["Se", "1b", 0.9495, 0.5, 0.7838], ["S", "1a", 0.5958, 0, 0.5216], ["S", "1b", 0.238, 0.5, 0.1625], ["S", "1b", 0.8454, 0.5, 0.1655]], "relaxed_in": "r²SCAN+rVV10", "starting_structure": "a calculated one from the Materials Project"}, "ground_state": {"method": "r²SCAN+rVV10", "program": "dft", "energy_above_hull_meV_per_atom": 63, "magnetic_order": "none"}, "notes_on_the_results": {"notes": ["The field's k-mesh was a little too coarse. So HSE06's response is corrected by two thirds of the change that r²SCAN shows from that mesh to a converged one, since HSE06's electronic permittivity changed by about that share in our tests. Uncorrected, the mean electronic permittivity is 6.98.", "Light that passes straight through the layers has indices of 2.828 and 2.877, which differ by 0.048.", "Where the gap without exact exchange is narrow or closed, as it is here, HSE06's electronic permittivity can be far off.", "The remaining notes are on the crystal's structure and ground state.", "At its size, the gap in r²SCAN+rVV10 is typically 20 to 40% too narrow, by our tests, and can be under half the real one."]}, "run_times": {"this_property": ["HSE06 single point (8 atoms, 48 k-points): 33 s on 16 vCPUs (AMD EPYC).", "HSE06 DFPT permittivity and Born charges with their ground state (8 atoms, 48 k-points): 16 min on 16 vCPUs (AMD EPYC).", "r²SCAN DFPT permittivity and Born charges with their ground state (8 atoms, 48 k-points): 7.5 min on 4 vCPUs (Intel Xeon Platinum 8259CL).", "r²SCAN DFPT permittivity and Born charges with their ground state (8 atoms, 126 k-points, 280-point k-mesh for the density and further k-points of its own for the field's response): 5.3 min on 4 vCPUs (Intel Xeon 6975P-C).", "Together these used 5.3 vCPU-hours."]}}